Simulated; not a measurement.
{"formula": "TiPtAuZn", "space_group": "F-43m", "property": "relaxed structure and formation energy", "method": {"name": "r²SCAN", "program": "dft", "known_error": "On alloys and other crystals with few anions or none in our tests, it missed measured formation enthalpies by 0.05 eV per atom and volumes by 1.5% on average. Its competing phases and elements may have used any of our builds. Put on one zero, their energies agreed within 0.13 meV per atom in nine of ten, but about one magnetic run in fifty ended in another state."}, "notes": ["A learned potential took the relaxation's first steps, and DFT finished it. No distortion of lower symmetry was looked for, except any that an order of spins or orbitals brings, so the crystal may be unstable against one.", "The values with spin–orbit coupling rest on a further run, with no atom moved. All the others leave it out.", "The hull is built from a list of measured and predicted phases of these elements, in the same method. Most of those were relaxed by a learned potential and then loosely by DFT, which in a few left the potential's cell as it was.", "In our tests the cohesive energies of 22 transition metals missed by 0.4 eV per atom on average, and a compound carries its elements' errors in proportion.", "The states at the Fermi level are averaged over about 0.1 eV.", "The formation energy is relative to ω-Ti (lower in r²SCAN than its usual form), fcc Pt, fcc Au and hcp Zn.", "Our list of phases has no other structure of this formula, so none was compared."], "structure": {"cell": {"a": 6.292}, "sites": [["Ti", "4a", 0, 0, 0], ["Pt", "4c", 0.25, 0.25, 0.25], ["Au", "4d", 0.75, 0.75, 0.75], ["Zn", "4b", 0.5, 0.5, 0.5]], "relaxed_in": "r²SCAN", "before_relaxation": {"source": "a calculated one from the Open Quantum Materials Database", "space_group": "F-43m", "cell": {"a": 6.338}, "sites": [["Ti", "4a", 0, 0, 0], ["Pt", "4c", 0.25, 0.25, 0.25], ["Au", "4d", 0.75, 0.75, 0.75], ["Zn", "4b", 0.5, 0.5, 0.5]]}}, "values": {"formation_energy_eV_per_atom": -0.581, "energy_above_hull_meV_per_atom": 78, "cohesive_energy_eV_per_atom": 4.4, "band_gap_eV": 0.0, "states_at_fermi_level_per_eV_per_atom": 0.66, "unenhanced_sommerfeld_coefficient_mJ_per_K2_per_mol_of_atoms": 1.55, "density_g_per_cm3": 13.47, "volume_Å3_per_atom": 15.57, "magnetic_order": "none", "formation_energy_with_spin_orbit_eV_per_atom": -0.584, "band_gap_with_spin_orbit_eV": 0.0, "states_at_fermi_level_with_spin_orbit_per_eV_per_atom": 0.65, "dimensions_of_bonding": 3, "is_polar": false, "nearest_neighbours_Å": {"Pt–Zn": 2.72, "Ti–Au": 2.72, "Ti–Pt": 2.72}, "neighbours": {"Ti": "4 Pt at 2.72 Å, 4 Au at 2.72 Å and 6 Zn at 3.15 Å", "Pt": "4 Ti at 2.72 Å, 4 Zn at 2.72 Å and 6 Au at 3.15 Å", "Au": "4 Ti at 2.72 Å, 4 Zn at 2.72 Å and 6 Pt at 3.15 Å", "Zn": "4 Pt at 2.72 Å, 4 Au at 2.72 Å and 6 Ti at 3.15 Å"}, "lowest_mixture_of_other_formulas": [{"formula": "TiPt2Zn", "space_group": "I4/mmm", "share_of_atoms": 0.333, "formation_energy_eV_per_atom": -0.906, "structure_is_from": "our own calculations"}, {"formula": "TiPtZn", "space_group": "Cmcm", "share_of_atoms": 0.25, "formation_energy_eV_per_atom": -0.786, "structure_is_by_analogy": true}, {"formula": "TiAu2", "space_group": "Cmcm", "share_of_atoms": 0.25, "formation_energy_eV_per_atom": -0.489, "structure_is_from": "our own calculations"}, {"formula": "AuZn", "space_group": "P2_13", "share_of_atoms": 0.167, "formation_energy_eV_per_atom": -0.232, "structure_is_by_analogy": true}], "energy_above_that_mixture_meV_per_atom": 78}, "notes_on_the_results": {"notes": ["The AuZn in the mixture lies 10 meV per atom below a measured form, which is in space group Pm-3m (COD 1510322).", "No lower state came from starting with parallel or opposed spins. The first, coarse run had moments, which died in the relaxation."]}, "run_times": {"relaxation_and_ground_state": ["The learned potential PET-MAD, first guess at the structure, which DFT may not use (4 atoms): 14 s on 4 vCPUs (AMD EPYC).", "r²SCAN single point, 7 runs: from 5 s (4 atoms, 8×8×8 k-mesh, light settings) to 20 s (8 atoms, 256 k-points, spin-polarised, light settings) on 4 vCPUs (Intel Xeon), summing to 76 s.", "r²SCAN relaxation, 3 runs (4 atoms, 4 steps): from 10 s (9×9×9 k-mesh, spin-polarised) to 22 s (15×15×15 k-mesh) on 4 vCPUs (Intel Xeon), summing to 46 s.", "r²SCAN single point with band energies (4 atoms, 9×9×9 k-mesh, bands at 132 k-points): 14 s on 4 vCPUs (Intel Xeon).", "r²SCAN single point with density of states (4 atoms, 13×13×13 k-mesh): 14 s on 4 vCPUs (Intel Xeon).", "r²SCAN+SOC single point with density of states (4 atoms, 13×13×13 k-mesh): 12 s on 16 vCPUs (Intel Xeon).", "Together these used 14 vCPU-minutes."]}}